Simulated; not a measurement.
{"formula": "La2Ga4O9", "space_group": "Pbam", "property": "refractive index and optical absorption", "method": {"name": "r²SCAN by independent particles, moved to HSE06's gap, without excitons, local fields, phonons or spin–orbit coupling", "program": "dft", "known_error": "In our tests on 54 crystals with direct gaps over 1.2 eV, it missed the refractive index measured below the gap by 3% on average, while Abbe numbers were about a quarter too high, and absorption near the edge was often only half the measured."}, "notes": ["r²SCAN misplaces the f levels of La, so the transitions from or to them are unreliable.", "The remaining notes are on the crystal's structure and ground state.", "The gap in r²SCAN is typically 20 to 30% too narrow, by our tests."], "values": {"refractive_index_at_long_wavelengths": 1.91, "electronic_permittivity": 3.64, "refractive_index_at_589_nm": 1.94, "refractive_index_at_589_nm_by_polarisation": {"along a": 1.96, "along b": 1.95, "along c": 1.91}, "birefringence_at_long_wavelengths": 0.041, "birefringence_at_589_nm": 0.044, "abbe_number": 38, "onset_of_direct_absorption_at_1_per_μm_eV": 4.59, "onset_above_band_gap_eV": 0.09, "onset_of_direct_absorption_at_10_per_μm_eV": 5.4, "direct_absorption_at_589_nm_per_μm": 0, "efficiency_of_an_ideal_solar_cell_0.5_μm_thick_by_direct_absorption_percent": 0.0}, "structure": {"cell": {"a": 7.746, "b": 8.692, "c": 5.875}, "sites": [["La", "4g", 0.152, 0.318, 0], ["Ga", "4e", 0, 0, 0.256], ["Ga", "4h", 0.1404, 0.6656, 0.5], ["O", "2d", 0, 0.5, 0.5], ["O", "4g", 0.1615, 0.0493, 0], ["O", "4h", 0.1449, 0.0744, 0.5], ["O", "8i", 0.1021, 0.7796, 0.24]], "relaxed_in": "r²SCAN", "starting_structure": "a calculated one from the Alexandria database"}, "ground_state": {"method": "r²SCAN", "program": "dft", "energy_above_hull_meV_per_atom": 93, "magnetic_order": "none"}, "notes_on_the_results": {"notes": ["Every transition is moved up by 1.02 eV, which makes the least direct gap 4.53 eV, as in HSE06. The band gap in HSE06 is 4.51 eV, and without phonons nothing is absorbed between the two.", "The transition across r²SCAN's least direct gap, at Γ, is allowed: its Kane energy 2|p|²/m is 1.84 eV, as a mean over polarisations (4.6 along a, 0.96 along b and 0.00 along c). That is summed over the 2 transitions within about 0.03 eV of the lowest.", "Some polarisation reaches 1 per μm at 4.55 eV, and at 4.94 eV all of them do, a spread of 0.39 eV. By axis, it is first reached at 4.55 eV along a, 4.78 eV along b and 4.94 eV along c.", "Up to 12 eV, the mean ε₂, smoothed, has a peak of 4.2 at 9.7 eV.", "The onsets share the error of HSE06's gap. In our tests on crystals other than halides to which it gave 4 to 6 eV, HSE06 missed 14 measured band gaps by 0.4 eV on average, nearly always too narrow, and 28 edges of absorption by as much, either way."]}, "run_times": {"this_property": ["HSE06 single point (30 atoms, 16 k-points): 23 s on 16 vCPUs (Intel Xeon).", "r²SCAN single point with independent-particle optics, 2 runs (30 atoms, 48 k-points): 42 s (1 k-point for the optics, 99 empty bands) and 13 min (135 empty bands) on 4 vCPUs (AMD EPYC).", "Together these used 62 vCPU-minutes."]}}